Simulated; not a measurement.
{"material": "amorphous Ta₆₀La₂₄Al₁₆ oxide", "nominal_atomic_percent": {"Al": 5.16, "La": 7.74, "O": 67.74, "Ta": 19.35}, "how_its_cells_were_made": "The learned potential PET-MAD-S 1.6 cooled 6 melts of about 99 atoms (starting temperature 3900 to 4400 K) at 85 to 97 K/ps, with its pressure corrected to DFT's, to 45% of their starting temperature, and then to 300 K in a few ps. VASP, in r²SCAN+rVV10 without spin, then relaxed each glass's atoms and volume at 0 K. Springs kept the hot anions from pairing. So fast a quench leaves more disorder than a real glass has, and the composition may really crystallise or unmix.", "cell": "Number 5 of 6. One cell's values scatter about the glass's.", "atoms_in_the_cell": {"Al": 5, "La": 8, "O": 67, "Ta": 19}, "structure": {"method": "A learned potential's quench, last relaxed in r²SCAN+rVV10 by our DFT code.", "cubic_cell_side_angstrom": 11.102, "positions_angstrom": {"Al": [[2.24, 5.31, 7.28], [4.91, 6.38, 8.17], [8.86, 2.28, 4.9], [7.33, 2.34, 7.64], [7.89, 0.17, 10.2]], "La": [[10.3, 6.58, 0.76], [6.96, 1.5, 1.99], [3.87, 7.41, 2.89], [0.67, 2.33, 1.66], [1.43, 0.3, 6.01], [2.46, 8.36, 9.57], [5.39, 4.14, 5.44], [7.74, 7.73, 5.23]], "O": [[4.79, 1.02, 1.25], [4.13, 10.04, 10.12], [5.5, 5.91, 1.82], [4.58, 4.43, 0.11], [5.16, 0.15, 3.67], [5.34, 9.07, 1.81], [7.42, 4.04, 6.79], [2.72, 5.53, 1.47], [10.18, 3.95, 0.74], [7.09, 10.52, 6.11], [5.76, 2.0, 6.9], [7.34, 0.68, 8.59], [10.86, 0.03, 1.75], [0.79, 9.76, 10.93], [4.17, 10.65, 6.2], [1.73, 10.34, 8.32], [6.09, 5.55, 9.35], [10.99, 8.57, 8.96], [7.37, 7.99, 3.01], [3.98, 5.39, 7.0], [6.84, 10.49, 0.25], [9.2, 8.61, 0.94], [1.44, 6.43, 4.19], [10.43, 6.81, 5.49], [0.7, 8.02, 2.28], [9.96, 0.88, 4.49], [7.65, 3.36, 9.03], [2.63, 8.56, 4.81], [4.21, 8.03, 7.71], [8.08, 5.66, 1.59], [2.96, 2.86, 2.07], [2.05, 1.2, 3.93], [9.64, 3.94, 5.02], [7.15, 3.64, 0.54], [1.41, 1.99, 7.59], [1.77, 3.35, 10.87], [2.71, 11.07, 1.85], [4.04, 5.23, 3.8], [10.53, 0.05, 7.42], [8.62, 1.55, 11.03], [7.28, 5.4, 4.35], [8.44, 5.39, 10.18], [10.25, 3.43, 9.13], [0.45, 1.18, 10.11], [9.31, 6.29, 7.78], [3.71, 6.35, 9.58], [8.65, 1.61, 6.64], [9.73, 8.84, 4.1], [10.13, 5.82, 3.14], [0.79, 10.0, 3.68], [2.91, 8.78, 1.05], [1.32, 6.8, 7.59], [8.69, 2.89, 2.99], [1.3, 4.44, 6.12], [0.78, 3.72, 3.42], [9.03, 8.94, 7.0], [5.33, 8.13, 4.95], [6.54, 6.51, 7.21], [5.34, 3.03, 2.91], [1.26, 6.39, 10.63], [6.81, 7.43, 0.13], [7.12, 1.78, 4.59], [0.5, 8.95, 6.15], [8.14, 10.57, 2.61], [9.17, 10.39, 9.35], [4.23, 2.06, 4.96], [2.06, 4.42, 8.78]], "Ta": [[10.69, 7.63, 7.35], [5.75, 0.74, 5.46], [0.51, 8.08, 4.4], [2.66, 5.13, 10.65], [4.23, 4.36, 2.11], [0.25, 4.89, 4.67], [4.36, 10.32, 0.78], [3.72, 1.44, 3.16], [4.04, 8.81, 6.02], [7.4, 8.79, 1.37], [8.62, 10.81, 7.39], [8.84, 3.42, 10.63], [8.57, 4.79, 3.17], [1.28, 9.73, 1.66], [7.72, 5.29, 8.2], [6.51, 5.51, 0.21], [0.12, 10.59, 9.22], [9.87, 10.56, 3.3], [0.9, 2.83, 9.12]]}}, "density": {"method": "The volume that VASP's r²SCAN+rVV10 gave after the learned potential's quench.", "known_error": "It was 4% from the measured density (root mean square) in 45 oxide glasses and dense films.", "g_per_cm3": 6.99}, "thermal_conductivity": {"method": "Calculated by the harmonic theory of Allen and Feldman, in r²SCAN+rVV10 without spin, by our plane-wave PAW DFT code. That relaxed the cell's atoms again at its volume, to 0.003 eV/Å, and found its force constants by perturbation theory, at 500 eV and Γ. They were interpolated to 4×4×4 wavevectors, with the long-ranged forces of the Born charges. A mode's diffusivity sums its couplings to the others by the heat flux, and we gave that sum's delta function a Gaussian's standard deviation of 1.1 meV, which is four spacings of the lower half of the modes. The modes have Bose–Einstein statistics, and the structure is frozen at every temperature. Anharmonicity, the long free paths of sound waves, any electrons' heat and a film's interfaces are left out.", "known_error": "It usually reads low, and it failed its check on films. For about 55 bulk oxide glasses at room temperature, it gave a median 0.8 of the measured value, and 0.65 to 1.1 for eight in ten. About a quarter of those were measured as diffusivities, which we multiplied by our own heat capacities. For 19 oxide and nitride films the median was 0.8 too, but that range was 0.5 to 1.6, and it predicted the changes between one laboratory's films no better than assuming none. In–Zn and In–Ga–Zn oxides read 0.45 to 0.75, and no oxide of Hf or Zr could be checked. Other temperatures are nearly unchecked, and the cold values can be much lower still, as Si₃N₄'s was at 100 K.", "at_300_k_w_per_m_k": 0.655, "along_x_y_and_z_at_300_k_w_per_m_k": [0.662, 0.674, 0.628], "by_temperature_w_per_m_k": {"100 K": 0.335, "150 K": 0.453, "200 K": 0.541, "250 K": 0.606, "300 K": 0.655, "400 K": 0.717, "500 K": 0.752, "600 K": 0.774}}, "dielectric_response": {"method": "Perturbation theory in r²SCAN+rVV10 by our DFT code, on a shifted 2×2×2 mesh, with the ions' part from the harmonic modes at Γ. One soft mode can dominate that part in a cell.", "known_error": "These weren't themselves checked against measurements. In 356 oxide cells both constants were a median 2% above those of a method in VASP, whose static constant erred by about 25% against measured oxides. That one was 1.6 to 1.8 times too high for five of nine films with much La or Zr, and only 0.4 to 0.6 of the four highest measured constants, those of Nb₂O₅, SrTa₂O₆, LaLuO₃ and a bismuth borate.", "electronic_dielectric_constant": 3.98, "static_dielectric_constant": 16.2, "mean_born_charges_e": {"Al": 3.18, "La": 4.38, "O": -2.31, "Ta": 5.47}}, "run_times": ["r²SCAN+rVV10 relaxation, perturbation theory with a field and Allen–Feldman sums in our DFT code (99 atoms): 619 s on 16 vCPUs (AMD EPYC)."]}